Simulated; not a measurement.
{"material": "amorphous SiO₂/largely crystalline HfO₂ with an oxide layer of 75% Li and 25% Ga", "family": "dipole layers between amorphous silica and largely crystalline hafnia", "design": {"dopant": "Li", "codopant": "Ga", "share": 25}, "added_cations_1e14_per_cm2": {"Ga": 1.81, "Li": 5.44}, "method": "Learned potentials made this structure. NEP89 quenched the two films, and PET-MAD relaxed them, and then, with every mass set to 25 u, melted the middle of the stack at 5000 K, held it at 3200 K for 4.5 ps, cooled it to 1400 K in 9 ps and then to 100 K, and relaxed it. r²SCAN at 500 eV (PAW, Γ point, dipole correction) then relaxed it for up to 12 steps, towards 0.12 eV/Å. Atoms tagged 0 stayed where the potentials put them, and those tagged 2 moved as one body. The undoped stacks' and crystalline oxides' values were calculated beforehand in the DFT code, with the same PAW files. A threshold shift is the vacuum step of a blank, which is the same stack with a layer of HfO₂, less this stack's.", "check_against_measurements": "This method missed its check: for six elements, differences between mean shifts were 0.32 V off, where 0.25 was allowed and predicting no change gives 0.44. That supports a large change's direction, and not its size. The other quantities are unchecked. No measured shift was compared for Ga. No measured shift was compared for Li.", "limits": "There is no silicon channel, gate metal or fixed charge, and the layer was put at the interface by hand. The potentials have no explicit long-range electrostatics. PET-MAD's energies favour large dipoles more than r²SCAN's do, so it probably exaggerates differences between layers. The slab's free faces can set its gap. The melt's height is fixed by an assumed volume for each oxide, which the added thickness mostly repeats.", "note": "This is one small glass. Its step scatters from glass to glass by 0.6 to 1.2 V, depending on the layer, so only the mean of many is a prediction. A state's shares are as the DFT code divides it among the atoms, and another division would give other shares.", "zero_of_the_shifts": "The blank only adds HfO₂ to HfO₂, which should shift nothing, yet its vacuum step lies 0.26 ± 0.05 V from that of the stack with no layer, for an unknown cause. So the zero of these shifts is unsure by about that much, and those from the blank were mostly more negative than the measured ones.", "threshold_shift_of_all_cells_V": {"mean": -0.715, "standard_error": 0.075, "cells": 126, "mean_from_the_stack_with_no_layer": -0.449}, "r2SCAN": {"vacuum_step_hafnia_less_silica_eV": -0.551, "slab_gap_eV": 4.234, "highest_filled_state_shares": {"O": 0.93, "Si": 0.01, "Hf": 0.03, "Li": 0.02, "Ga": 0.01}, "lowest_empty_state_shares": {"O": 0.6, "Si": 0.33, "Hf": 0.01, "Li": 0.04, "Ga": 0.0}, "threshold_shift_V": -1.109, "largest_force_left_eV_per_angstrom": 0.037, "dopants": {"Ga": {"effective_coordination_number": 4.38, "oxygen_bond_angstrom": 1.887, "share_of_its_oxygens_on_Si": 0.22, "share_of_its_oxygens_on_Hf": 0.78}, "Li": {"effective_coordination_number": 3.24, "oxygen_bond_angstrom": 1.979, "share_of_its_oxygens_on_Si": 0.44, "share_of_its_oxygens_on_Hf": 0.78}}, "Si_O_Si_bridges": 41, "oxygens_on_one_Si": 13, "O_O_bonds": 0}, "structure_from_the_learned_potentials": {"cell_angstrom": [10.5, 10.5, 28.0], "elements": "O O O O O O Si O O O O Si O Si O O O O O O Si Si O O O Si O O Si Si O O Si O O O Si Si O O O Si O Si O Si O O O O O Si Si Si O O Si Si O Si O Si O Si O O O Si O O O Si O Hf Hf O O Hf O Hf Hf O O Hf O O Hf O O O O O Hf Hf Hf O O O O O O Hf O Hf O O O Hf O Hf O Hf Hf Hf O O Hf O O O O O O Hf O O O O O O O O Hf O O O Hf Hf O O Hf Hf O O O Li Li Li Li O O Li Ga Li Ga O O O", "tags": "01110010100100101010101110010100001011001011010001100111001001001101110112221122112222222111111122212222122211122111112121111222112112212122211111111111111111", "positions_angstrom": [[5.513, 0.102, 5.62], [9.506, 0.767, 9.874], [0.806, 7.45, 13.429], [6.792, 7.1, 10.19], [1.048, 9.253, 6.384], [4.401, 6.578, 8.508], [4.305, 3.534, 9.723], [0.268, 1.223, 5.579], [5.306, 0.754, 12.578], [9.171, 1.807, 7.565], [7.974, 6.078, 5.451], [4.096, 1.744, 12.149], [6.774, 4.021, 6.429], [9.333, 6.546, 8.192], [7.949, 0.33, 12.076], [2.059, 8.61, 8.697], [8.774, 8.886, 10.637], [5.366, 3.629, 8.511], [9.332, 6.516, 9.779], [2.837, 3.448, 9.07], [5.442, 7.631, 9.519], [8.251, 4.642, 6.229], [5.462, 3.564, 15.261], [8.674, 6.723, 12.178], [4.556, 2.281, 10.678], [6.03, 10.327, 8.634], [4.247, 4.987, 6.466], [6.213, 10.471, 10.216], [10.263, 1.562, 8.717], [3.41, 6.195, 9.925], [8.074, 7.434, 7.638], [4.642, 2.486, 6.212], [9.298, 1.867, 5.945], [9.106, 3.44, 5.507], [0.154, 10.369, 11.933], [2.879, 0.58, 6.119], [6.403, 10.278, 11.866], [2.009, 8.414, 13.9], [4.71, 0.629, 8.093], [7.489, 8.835, 5.524], [3.978, 3.025, 13.1], [4.408, 0.924, 6.503], [1.916, 5.717, 9.604], [1.243, 0.644, 12.885], [7.22, 0.104, 7.58], [4.136, 4.034, 14.422], [5.75, 8.758, 8.397], [9.016, 5.047, 7.619], [2.831, 7.26, 6.563], [0.647, 2.019, 13.422], [2.641, 0.977, 12.017], [1.318, 0.357, 6.499], [1.547, 7.996, 7.29], [1.509, 3.982, 9.901], [3.394, 8.256, 13.142], [1.429, 4.052, 11.459], [7.268, 7.373, 6.204], [4.265, 6.544, 6.886], [6.179, 8.78, 12.379], [5.257, 3.793, 6.898], [1.049, 0.831, 8.036], [8.197, 5.711, 13.373], [5.643, 7.14, 6.244], [7.098, 10.354, 5.968], [1.633, 10.018, 13.992], [4.181, 7.517, 10.588], [0.276, 7.023, 7.572], [9.228, 10.346, 11.181], [4.137, 5.574, 13.944], [0.324, 3.039, 9.24], [8.124, 0.929, 5.307], [8.341, 7.342, 10.758], [3.604, 2.261, 17.452], [0.415, 1.898, 22.262], [0.416, 7.152, 22.261], [5.668, 3.051, 22.684], [9.149, 9.95, 19.024], [5.536, 3.418, 17.394], [9.169, 8.302, 22.685], [9.166, 9.737, 21.157], [2.17, 3.777, 17.063], [2.354, 7.404, 18.396], [2.16, 8.3, 22.687], [7.415, 7.154, 22.266], [7.415, 0.648, 20.676], [3.915, 0.648, 20.674], [2.166, 4.486, 21.164], [5.666, 8.302, 22.693], [9.166, 5.86, 22.634], [5.651, 4.688, 19.061], [7.283, 2.344, 17.039], [2.259, 4.642, 18.998], [5.939, 8.698, 17.146], [1.875, 8.843, 17.181], [7.388, 0.88, 18.494], [7.24, 4.817, 16.968], [7.419, 3.374, 20.869], [3.916, 5.899, 20.679], [0.419, 5.891, 20.681], [7.8, 7.662, 17.635], [0.417, 3.365, 20.872], [3.915, 7.15, 22.265], [5.663, 0.61, 22.631], [2.164, 9.735, 21.156], [3.992, 4.916, 17.05], [0.415, 8.615, 20.862], [2.168, 5.858, 22.635], [5.667, 4.491, 21.16], [10.496, 7.692, 16.946], [4.04, 0.616, 18.529], [6.625, 5.951, 13.526], [5.665, 9.739, 21.161], [9.169, 4.489, 21.163], [7.322, 5.98, 18.565], [5.614, 7.831, 15.387], [9.044, 4.886, 18.934], [5.135, 7.354, 13.555], [5.755, 9.918, 18.963], [2.164, 3.047, 22.692], [5.642, 1.91, 18.822], [3.916, 3.373, 20.875], [9.069, 2.03, 18.762], [9.184, 2.952, 15.426], [3.781, 6.066, 18.642], [0.446, 4.945, 16.744], [9.164, 0.608, 22.629], [3.916, 8.622, 20.876], [0.415, 0.641, 20.677], [8.537, 4.168, 13.026], [5.461, 7.165, 18.344], [7.414, 5.9, 20.681], [0.678, 2.491, 17.548], [0.25, 0.86, 18.597], [9.166, 3.05, 22.689], [5.664, 5.86, 22.634], [3.948, 9.645, 17.094], [7.416, 1.904, 22.258], [0.287, 6.384, 15.231], [7.415, 8.622, 20.875], [2.164, 0.605, 22.628], [3.914, 1.9, 22.26], [9.178, 3.512, 17.304], [2.118, 10.315, 18.923], [0.26, 10.156, 17.017], [8.88, 6.252, 14.763], [2.259, 10.202, 9.371], [1.913, 3.579, 13.223], [0.522, 5.978, 18.644], [0.783, 5.771, 12.319], [7.53, 10.04, 16.916], [0.609, 4.855, 13.958], [6.405, 5.607, 15.432], [9.987, 3.405, 13.885], [7.31, 2.75, 15.067], [9.158, 8.936, 17.374], [2.721, 3.663, 15.138], [2.142, 7.853, 15.456], [4.298, 4.966, 10.525]]}, "structure_after_r2SCAN": {"cell_angstrom": [10.5, 10.5, 28.0], "elements": "O O O O O O Si O O O O Si O Si O O O O O O Si Si O O O Si O O Si Si O O Si O O O Si Si O O O Si O Si O Si O O O O O Si Si Si O O Si Si O Si O Si O Si O O O Si O O O Si O Hf Hf O O Hf O Hf Hf O O Hf O O Hf O O O O O Hf Hf Hf O O O O O O Hf O Hf O O O Hf O Hf O Hf Hf Hf O O Hf O O O O O O Hf O O O O O O O O Hf O O O Hf Hf O O Hf Hf O O O Li Li Li Li O O Li Ga Li Ga O O O", "tags": "01110010100100101010101110010100001011001011010001100111001001001101110112221122112222222111111122212222122211122111112121111222112112212122211111111111111111", "positions_angstrom": [[5.513, 0.102, 5.62], [9.513, 0.744, 9.857], [0.773, 7.48, 13.47], [6.786, 7.131, 10.197], [1.048, 9.253, 6.384], [4.401, 6.578, 8.508], [4.304, 3.544, 9.728], [0.268, 1.223, 5.579], [5.342, 0.809, 12.591], [9.171, 1.807, 7.565], [7.974, 6.078, 5.451], [4.11, 1.79, 12.191], [6.774, 4.021, 6.429], [9.333, 6.546, 8.192], [7.966, 0.333, 12.07], [2.059, 8.61, 8.697], [8.822, 8.882, 10.645], [5.366, 3.629, 8.511], [9.313, 6.51, 9.777], [2.837, 3.448, 9.07], [5.43, 7.647, 9.532], [8.251, 4.642, 6.229], [5.406, 3.589, 15.328], [8.662, 6.742, 12.183], [4.541, 2.308, 10.704], [6.03, 10.327, 8.634], [4.247, 4.987, 6.466], [6.217, 10.475, 10.217], [10.263, 1.562, 8.717], [3.398, 6.207, 9.913], [8.074, 7.434, 7.638], [4.642, 2.486, 6.212], [9.298, 1.867, 5.945], [9.106, 3.44, 5.507], [0.19, 10.405, 11.915], [2.879, 0.58, 6.119], [6.407, 10.3, 11.872], [1.973, 8.448, 13.952], [4.71, 0.629, 8.093], [7.489, 8.835, 5.524], [3.995, 3.08, 13.129], [4.408, 0.924, 6.503], [1.913, 5.716, 9.571], [1.229, 0.685, 12.93], [7.22, 0.104, 7.58], [4.093, 4.066, 14.476], [5.75, 8.758, 8.397], [9.016, 5.047, 7.619], [2.831, 7.26, 6.563], [0.582, 2.045, 13.448], [2.65, 1.027, 12.106], [1.318, 0.357, 6.499], [1.547, 7.996, 7.29], [1.509, 3.996, 9.896], [3.362, 8.294, 13.19], [1.428, 4.087, 11.456], [7.268, 7.373, 6.204], [4.265, 6.544, 6.886], [6.156, 8.811, 12.392], [5.257, 3.793, 6.898], [1.049, 0.831, 8.036], [8.152, 5.733, 13.366], [5.643, 7.14, 6.244], [7.098, 10.354, 5.968], [1.585, 10.052, 14.039], [4.152, 7.538, 10.576], [0.276, 7.023, 7.572], [9.25, 10.349, 11.186], [4.099, 5.615, 14.02], [0.328, 3.033, 9.249], [8.124, 0.929, 5.307], [8.339, 7.351, 10.762], [3.491, 2.295, 17.519], [0.291, 1.936, 22.321], [0.291, 7.19, 22.32], [5.544, 3.089, 22.743], [9.035, 9.985, 19.075], [5.429, 3.456, 17.46], [9.045, 8.34, 22.744], [9.042, 9.775, 21.216], [2.075, 3.798, 17.097], [2.225, 7.429, 18.439], [2.036, 8.338, 22.746], [7.291, 7.192, 22.324], [7.29, 0.686, 20.735], [3.79, 0.686, 20.733], [2.041, 4.524, 21.223], [5.542, 8.34, 22.752], [9.042, 5.898, 22.693], [5.534, 4.723, 19.116], [7.185, 2.38, 17.106], [2.15, 4.666, 19.043], [5.828, 8.734, 17.207], [1.777, 8.882, 17.238], [7.28, 0.913, 18.555], [7.139, 4.861, 17.032], [7.294, 3.412, 20.928], [3.791, 5.937, 20.738], [0.294, 5.929, 20.74], [7.701, 7.718, 17.754], [0.293, 3.403, 20.93], [3.79, 7.188, 22.324], [5.538, 0.648, 22.69], [2.04, 9.773, 21.214], [3.884, 4.952, 17.099], [0.291, 8.653, 20.921], [2.044, 5.896, 22.694], [5.543, 4.529, 21.218], [10.379, 7.743, 16.924], [3.928, 0.65, 18.589], [6.581, 5.986, 13.506], [5.541, 9.777, 21.22], [9.045, 4.527, 21.222], [7.206, 6.016, 18.626], [5.578, 7.875, 15.422], [8.941, 4.923, 18.983], [5.101, 7.387, 13.606], [5.64, 9.95, 19.02], [2.039, 3.085, 22.751], [5.531, 1.94, 18.87], [3.792, 3.411, 20.934], [8.96, 2.06, 18.817], [9.085, 3.001, 15.474], [3.661, 6.094, 18.695], [0.369, 4.985, 16.774], [9.04, 0.646, 22.688], [3.792, 8.66, 20.935], [0.29, 0.679, 20.736], [8.518, 4.202, 13.009], [5.343, 7.188, 18.37], [7.29, 5.938, 20.74], [0.576, 2.533, 17.622], [0.142, 0.895, 18.658], [9.042, 3.088, 22.748], [5.539, 5.898, 22.692], [3.844, 9.677, 17.15], [7.292, 1.942, 22.317], [0.212, 6.419, 15.26], [7.29, 8.66, 20.933], [2.04, 0.643, 22.686], [3.79, 1.938, 22.319], [9.087, 3.546, 17.371], [2.004, 10.342, 18.974], [0.153, 10.197, 17.075], [8.815, 6.267, 14.767], [2.101, 10.144, 9.499], [1.86, 3.603, 13.241], [0.422, 5.958, 18.723], [0.74, 5.782, 12.358], [7.414, 10.077, 16.966], [0.556, 4.871, 13.997], [6.414, 5.618, 15.449], [9.92, 3.431, 13.944], [7.215, 2.7, 15.197], [9.05, 8.977, 17.41], [2.677, 3.664, 15.172], [2.093, 7.906, 15.511], [4.291, 4.984, 10.514]]}, "run_times": ["melt and quench of 2 cells with the learned potential PET-MAD, 64 runs (158 atoms): 2,067 to 6,569 s each on 4 vCPUs (AMD EPYC, Intel Xeon).", "r²SCAN relaxation, 126 runs (158 atoms): 96 to 869 s each on 16 vCPUs (AMD EPYC, Intel Xeon).", "HSE06 single point, 4 runs (158 atoms): 362 to 880 s each on 16 vCPUs (AMD EPYC, Intel Xeon)."]}